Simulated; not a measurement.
{"formula": "LaPtIn", "space_group": "P-62m", "property": "surface energy and work function", "of": {"face": "(1 0 -1 0)", "termination": "half a plane of LaPtIn, with In at 1.66 Å beneath it as cut"}, "method": {"name": "r²SCAN on a slab", "program": "dft", "known_error": "In our r²SCAN tests, work functions were 0.2 eV too low on average and up to 0.7 (37 faces of 16 crystals), and five elements' mean surface energies within 21% of measurement; compounds' are untested."}, "notes": ["The surface stress is rough: in our test on one face of a metal, it went from 0.8 to 1.9 N/m with the mesh and the thickness.", "The cut leaves half of one plane on each side, and a face that ends in a whole plane can have very different values.", "The slab is bare and stoichiometric. A learned potential (PET-OMat) chose its cut and starting positions, from which r²SCAN relaxed it. A reconstruction may have been missed, and no other thickness was tried.", "The values leave out spin–orbit coupling."], "caution": "The crystal's structure or ground state is in some doubt; see the notes after the results.", "values": {"surface_energy_J_per_m2": 1.16, "work_function_eV": 3.51, "tensile_surface_stress_averaged_over_directions_N_per_m": 1.1, "outer_atoms_move_out_from_slab_middle_A": {"In": 0.15, "Pt": -0.4, "La": -0.22}}, "structure": {"cell": {"a": 7.774, "c": 4.129}, "sites": [["La", "3f", 0.4135, 0, 0], ["Pt", "1a", 0, 0, 0], ["Pt", "2d", "1/3", "2/3", 0.5], ["In", "3g", 0.7535, 0, 0.5]], "relaxed_in": "r²SCAN", "starting_structure": "a calculated one from the Materials Project", "slab": {"atoms": 36, "thickness_A": 13.5, "surface_cell": {"a": 4.13, "b": 15.55, "gamma": 90.0}}}, "ground_state": {"method": "r²SCAN", "program": "dft", "energy_above_hull_meV_per_atom": 0, "magnetic_order": "none"}, "notes_on_the_results": {"notes": ["The cut breaks 12.5 La–In (3.48 Å), 12.5 La–Pt (3.12 to 3.21 Å), 9.3 Pt–In (2.82 to 2.99 Å) and 6.2 In–In (3.32 Å) bonds per nm², for the two new faces together.", "Another cut of this face gives 1.16 J/m².", "The remaining notes are on the crystal's structure and ground state.", "Learned potentials relaxed some other structures of this formula and put them higher, and DFT didn't calculate them, so one may still be lower."]}, "run_times": {"this_property": ["The learned potential PET-OMat, first guess at the structure, which DFT may not use (9 atoms): 8 s on 4 vCPUs (AMD EPYC).", "The learned potential PET-OMat, screening and relaxations of candidate slabs, 3 runs (at most 112 atoms): from 20 s (1 face) to 2.2 min (10 faces) on 16 vCPUs, summing to 3.3 min.", "r²SCAN relaxation in a fixed cell, 5 runs (cell with vacuum): from 36 s (27 atoms, 25 k-points, 4 steps) to 7.5 min (72 atoms, 15 k-points, 5 steps) on 16 vCPUs (AMD EPYC), summing to 13 min.", "r²SCAN single point, 7 runs: from 29 s (27 atoms, 49 k-points, cell with vacuum) to 8.0 min (72 atoms, 28 k-points, cell with vacuum) on 16 vCPUs (AMD EPYC), summing to 17 min.", "r²SCAN single point, 3 runs (9 atoms): from 39 s (784 k-points) to 2.5 min (1,127 k-points) on 4 vCPUs (AMD EPYC), summing to 5.3 min.", "Together these used 9.4 vCPU-hours.", "These runs were for 5 cuts of its faces together."]}}